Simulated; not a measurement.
{"material": "amorphous Zr₃₉Ti₃₅Si₂₆ oxide", "nominal_atomic_percent": {"O": 66.67, "Si": 8.67, "Ti": 11.67, "Zr": 13.0}, "how_its_cells_were_made": "The learned potential PET-MAD-S 1.6 cooled 6 melts of about 100 atoms (starting temperature 3700 to 4300 K) at 82 to 96 K/ps, with its pressure corrected to DFT's, to 45% of their starting temperature, and then to 300 K in a few ps. VASP, in r²SCAN+rVV10 without spin, then relaxed each glass's atoms and volume at 0 K. Springs kept the hot anions from pairing. So fast a quench leaves more disorder than a real glass has, and the composition may really crystallise or unmix.", "cells": 6, "density": {"method": "The volume that VASP's r²SCAN+rVV10 gave after the learned potential's quench.", "known_error": "It was 4% from the measured density (root mean square) in 45 oxide glasses and dense films.", "g_per_cm3": 4.06}, "thermal_conductivity": {"method": "Calculated by the harmonic theory of Allen and Feldman, in r²SCAN+rVV10 without spin, by our plane-wave PAW DFT code. That relaxed each cell's atoms again at its volume, to 0.003 eV/Å, and found its force constants by perturbation theory, at 500 eV and Γ. They were interpolated to 4×4×4 wavevectors, with the long-ranged forces of the Born charges. A mode's diffusivity sums its couplings to the others by the heat flux, and we gave that sum's delta function a Gaussian's standard deviation of 1.2 to 1.3 meV, which is four spacings of the lower half of the modes. The modes have Bose–Einstein statistics, and the structure is frozen at every temperature. Anharmonicity, the long free paths of sound waves, any electrons' heat and a film's interfaces are left out.", "known_error": "It usually reads low, and it failed its check on films. For about 55 bulk oxide glasses at room temperature, it gave a median 0.8 of the measured value, and 0.65 to 1.1 for eight in ten. About a quarter of those were measured as diffusivities, which we multiplied by our own heat capacities. For 19 oxide and nitride films the median was 0.8 too, but that range was 0.5 to 1.6, and it predicted the changes between one laboratory's films no better than assuming none. In–Zn and In–Ga–Zn oxides read 0.45 to 0.75, and no oxide of Hf or Zr could be checked. Other temperatures are nearly unchecked, and the cold values can be much lower still, as Si₃N₄'s was at 100 K.", "numerical_tests": "In tests on three to fourteen oxide cells each, other k-points, a higher cutoff or HSE06 moved the value at 300 K by under 2%. Twice the atoms moved Al₂O₃'s by 2%, and SiO₂'s by −1 ± 8%. VASP's force constants, with our own sum, agreed within 3% in two cells.", "at_300_k_w_per_m_k": 0.939, "its_standard_error_over_the_cells": 0.02, "by_cell_at_300_k_w_per_m_k": {"1": 0.865, "2": 0.946, "3": 0.975, "4": 0.957, "5": 0.994, "6": 0.9}, "thermal_diffusivity_at_300_k_mm2_per_s": 0.405, "by_temperature_w_per_m_k": {"100 K": 0.451, "150 K": 0.637, "200 K": 0.772, "250 K": 0.869, "300 K": 0.939, "400 K": 1.03, "500 K": 1.09, "600 K": 1.12}}, "minimum_thermal_conductivity": {"method": "Cahill and Pohl's formula, for comparison, with the speeds of sound from Voigt's averages of VASP's r²SCAN+rVV10 elastic constants. For those a learned potential proposed how the ions follow a strain.", "known_error": "For about 75 oxides and nitrides, the value at 300 K was a median 1.0 times the measured one, and 0.7 to 1.6 for eight in ten. Such cells' Young's moduli average about a fifth under the measured ones, so the speeds are probably a tenth low.", "longitudinal_and_transverse_speeds_km_per_s": [5.88, 3.23], "at_300_k_w_per_m_k": 1.1, "at_high_temperature_w_per_m_k": 1.3}, "thermodynamics": {"method": "Our harmonic sums over the same r²SCAN+rVV10 modes of our DFT code, at constant volume.", "known_error": "They weren't checked against measurements. They leave out anharmonicity, expansion, the glass transition and the configurational entropy.", "heat_capacity_j_per_g_k": {"100 K": 0.212, "150 K": 0.337, "200 K": 0.436, "250 K": 0.513, "300 K": 0.572, "400 K": 0.652, "500 K": 0.7, "600 K": 0.731}, "vibrational_entropy_at_300_k_j_per_k_and_mole_of_atoms": 16.9, "zero_point_energy_mev_per_atom": 80.2}, "vibrations": {"method": "Our sums over the same harmonic r²SCAN+rVV10 modes and Allen–Feldman diffusivities of our DFT code, with the cells pooled. A participation ratio is 1 where all atoms share a mode's energy equally.", "known_error": "They weren't checked against measurements. In four cells of various glasses, VASP's wavenumbers agreed within about 5 cm⁻¹ (root mean square). So small a cell describes the lowest band poorly, and overstates a localised mode's participation ratio.", "columns": ["per cent of the modes", "their mean diffusivity in mm²/s", "per cent of the conductivity at 300 K", "their mean participation ratio at Γ", "per cent of the infrared intensity at Γ, by the Born charges of every cell"], "by_wavenumber_per_cm": {"0 to 100": [5.6, 0.805, 15.7, 0.32, 0.6], "100 to 200": [15.8, 0.529, 28.3, 0.4, 3.4], "200 to 300": [16.7, 0.39, 20.5, 0.45, 9.6], "300 to 400": [14.8, 0.324, 13.5, 0.43, 16.1], "400 to 500": [12.9, 0.294, 9.2, 0.38, 16.7], "500 to 600": [10.4, 0.272, 5.8, 0.33, 13.4], "600 to 700": [6.9, 0.302, 3.5, 0.29, 9.7], "700 to 800": [4.7, 0.27, 1.7, 0.2, 7.4], "800 to 900": [4.3, 0.195, 0.9, 0.13, 8.1], "900 to 1000": [4.5, 0.166, 0.6, 0.12, 8.0], "1000 to 1100": [2.9, 0.254, 0.5, 0.09, 6.0], "1100 to 1200": [0.4, 0.088, 0.0, 0.02, 0.8], "1200 to 1300": [0.1, 0.026, 0.0, 0.02, 0.2]}}, "dielectric_response": {"method": "Perturbation theory in r²SCAN+rVV10 by our DFT code, on a shifted 2×2×2 mesh, with the ions' part from the harmonic modes at Γ. One soft mode can dominate that part in a cell, so these are medians over every cell.", "known_error": "These weren't themselves checked against measurements. In 356 oxide cells both constants were a median 2% above those of a method in VASP, whose static constant erred by about 25% against measured oxides. That one was 1.6 to 1.8 times too high for five of nine films with much La or Zr, and only 0.4 to 0.6 of the four highest measured constants, those of Nb₂O₅, SrTa₂O₆, LaLuO₃ and a bismuth borate.", "electronic_dielectric_constant": 4.12, "static_dielectric_constant": 17.1, "mean_born_charges_e": {"O": -2.32, "Si": 3.77, "Ti": 4.64, "Zr": 5.16}}, "run_times": ["r²SCAN+rVV10 relaxation, perturbation theory with a field and Allen–Feldman sums in our DFT code, 6 runs (96 to 102 atoms): 426 to 960 s each on 16 vCPUs (AMD EPYC)."]}